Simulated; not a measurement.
{"series": "Core levels after adsorption of HF on the close-packed faces of bare metals", "what_changes": "the metal", "about": "These values are gathered from the members' own records, and the series may have further members that aren't given here. A pair of members is compared in the methods that have both. The methods disagree on it if two put it in opposite orders, each by more than any stated margin, and it's otherwise too close to tell if one is within that margin. Signs are counted likewise. A percentage is null where the mean size is within the margin. Agreement between methods doesn't show that they're right.", "quantities": [{"quantity": "F 1s binding energy from the Fermi level, in eV", "methods_and_checks": ["Plane-wave PAW DFT in VASP 6.6.1, as the difference of total energies with and without a core hole, corrected on a surface for the hole's periodic images. Each functional takes the same structure, which r²SCAN+rVV10 in our DFT code relaxed, mostly from a learned potential's proposal. Each element's binding energies are tied to one measured line, so the functionals' agreement on their size shows little, and it's their changes between members that test them. The runs have a frozen core, and on our test molecules r²SCAN's 2p shifts of Al, Si, P and S were on average 6 to 7% larger than all-electron PySCF's, by up to 0.6 eV, and some metals' were off by as large a share or more. A small shift whose initial- and final-state parts nearly cancel can be off by a larger one. A member with unlike atoms of an element gives the sort that its note names. Unless the quantity names an element, that atom can be of another element from one member to the next, as the one that binds comes first. Outside metals each face has its own zero, its vacuum level, so a change of binding energy between faces includes that of their potentials, and spectra wouldn't show it as it stands. Members can differ in their site and coverage, and their own records have the known errors."], "members": [{"member": "bare Mo(110)", "note": "1s of F in HF, bonded to H, and to Mo of the surface; its sort is unchecked against measurements", "r²SCAN": 686.1, "RPBE": 686.04, "PBEsol": 686.04}, {"member": "bare W(110)", "note": "1s of F in HF, bonded to H, and to W of the surface; its sort is unchecked against measurements", "r²SCAN": 686.2, "RPBE": 686.16, "PBEsol": 686.18}], "agreement": {"margin": 0.1, "all methods": {"on_each_member's_sign": {"agree": 2, "disagree": 0}, "on_each_pair's_order": {"agree": 0, "disagree": 0, "too_close_to_tell": 1}}, "RPBE against r²SCAN": {"on_each_member's_sign": {"agree": 2, "disagree": 0}, "on_each_pair's_order": {"agree": 0, "disagree": 0, "too_close_to_tell": 1}, "mean_difference": -0.05, "mean_absolute_difference_as_percent_of_the_mean_size": 0.0, "mean_absolute_difference_in_changes_between_members_as_percent_of_their_mean_size": 20.0}, "PBEsol against r²SCAN": {"on_each_member's_sign": {"agree": 2, "disagree": 0}, "on_each_pair's_order": {"agree": 0, "disagree": 0, "too_close_to_tell": 1}, "mean_difference": -0.04, "mean_absolute_difference_as_percent_of_the_mean_size": 0.0, "mean_absolute_difference_in_changes_between_members_as_percent_of_their_mean_size": 40.0}}}, {"quantity": "shift from free HF's F bonded to H, in eV", "methods_and_checks": ["Plane-wave PAW DFT in VASP 6.6.1, as the difference of total energies with and without a core hole, corrected on a surface for the hole's periodic images. Each functional takes the same structure, which r²SCAN+rVV10 in our DFT code relaxed, mostly from a learned potential's proposal. Each element's binding energies are tied to one measured line, so the functionals' agreement on their size shows little, and it's their changes between members that test them. The runs have a frozen core, and on our test molecules r²SCAN's 2p shifts of Al, Si, P and S were on average 6 to 7% larger than all-electron PySCF's, by up to 0.6 eV, and some metals' were off by as large a share or more. A small shift whose initial- and final-state parts nearly cancel can be off by a larger one. A member with unlike atoms of an element gives the sort that its note names. Unless the quantity names an element, that atom can be of another element from one member to the next, as the one that binds comes first. Outside metals each face has its own zero, its vacuum level, so a change of binding energy between faces includes that of their potentials, and spectra wouldn't show it as it stands. Members can differ in their site and coverage, and their own records have the known errors."], "members": [{"member": "bare Mo(110)", "note": "1s of F in HF, bonded to H, and to Mo of the surface; counted from free HF's F bonded to H; its sort is unchecked against measurements", "r²SCAN": -3.57, "RPBE": -3.83, "PBEsol": -3.53}, {"member": "bare W(110)", "note": "1s of F in HF, bonded to H, and to W of the surface; counted from free HF's F bonded to H; its sort is unchecked against measurements", "r²SCAN": -3.19, "RPBE": -3.47, "PBEsol": -3.21}], "agreement": {"margin": 0.1, "all methods": {"on_each_member's_sign": {"agree": 2, "disagree": 0}, "on_each_pair's_order": {"agree": 1, "disagree": 0}}, "RPBE against r²SCAN": {"on_each_member's_sign": {"agree": 2, "disagree": 0}, "on_each_pair's_order": {"agree": 1, "disagree": 0}, "mean_difference": -0.27, "mean_absolute_difference_as_percent_of_the_mean_size": 8.0, "mean_absolute_difference_in_changes_between_members_as_percent_of_their_mean_size": 5.3}, "PBEsol against r²SCAN": {"on_each_member's_sign": {"agree": 2, "disagree": 0}, "on_each_pair's_order": {"agree": 1, "disagree": 0}, "mean_difference": 0.01, "mean_absolute_difference_as_percent_of_the_mean_size": 0.9, "mean_absolute_difference_in_changes_between_members_as_percent_of_their_mean_size": 15.8}}}, {"quantity": "shift from the substrate's own line, of a surface atom that the species has changed, in eV", "methods_and_checks": ["Plane-wave PAW DFT in VASP 6.6.1, as the difference of total energies with and without a core hole, corrected on a surface for the hole's periodic images. Each functional takes the same structure, which r²SCAN+rVV10 in our DFT code relaxed, mostly from a learned potential's proposal. Each element's binding energies are tied to one measured line, so the functionals' agreement on their size shows little, and it's their changes between members that test them. The runs have a frozen core, and on our test molecules r²SCAN's 2p shifts of Al, Si, P and S were on average 6 to 7% larger than all-electron PySCF's, by up to 0.6 eV, and some metals' were off by as large a share or more. A small shift whose initial- and final-state parts nearly cancel can be off by a larger one. A member with unlike atoms of an element gives the sort that its note names. Unless the quantity names an element, that atom can be of another element from one member to the next, as the one that binds comes first. Outside metals each face has its own zero, its vacuum level, so a change of binding energy between faces includes that of their potentials, and spectra wouldn't show it as it stands. Members can differ in their site and coverage, and their own records have the known errors."], "members": [{"member": "bare Mo(110)", "note": "3d5/2 of surface Mo bonded to 10 Mo, and to F of the species; its sort is unchecked against measurements", "r²SCAN": -0.07, "RPBE": -0.1, "PBEsol": -0.08}, {"member": "bare W(110)", "note": "4f7/2 of surface W bonded to 10 W, and to F of the species; its sort is unchecked against measurements", "r²SCAN": -0.06, "RPBE": -0.06, "PBEsol": -0.05}], "agreement": {"margin": 0.1, "all methods": {"on_each_member's_sign": {"agree": 0, "disagree": 0, "too_close_to_tell": 2}, "on_each_pair's_order": {"agree": 0, "disagree": 0, "too_close_to_tell": 1}}, "RPBE against r²SCAN": {"on_each_member's_sign": {"agree": 0, "disagree": 0, "too_close_to_tell": 2}, "on_each_pair's_order": {"agree": 0, "disagree": 0, "too_close_to_tell": 1}, "mean_difference": -0.015, "mean_absolute_difference_as_percent_of_the_mean_size": null, "mean_absolute_difference_in_changes_between_members_as_percent_of_their_mean_size": null}, "PBEsol against r²SCAN": {"on_each_member's_sign": {"agree": 0, "disagree": 0, "too_close_to_tell": 2}, "on_each_pair's_order": {"agree": 0, "disagree": 0, "too_close_to_tell": 1}, "mean_difference": 0.0, "mean_absolute_difference_as_percent_of_the_mean_size": null, "mean_absolute_difference_in_changes_between_members_as_percent_of_their_mean_size": null}}}]}